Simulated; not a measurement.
{"formula": "CuMg6ZnO8", "space_group": "P4/mmm", "property": "phonon spectrum", "method": {"name": "harmonic phonons by finite displacements in r²SCAN", "program": "Our DFT code for the forces and phonopy 4.13 for the interpolation, with our own scripts for the force constants and sums", "known_error": "In our tests of r²SCAN, 11 of 136 crystals with a measured structure had an imaginary mode, and in 7 crystals whose lowest mode was at 20i to 73i cm⁻¹, VASP's lay within 9 cm⁻¹ of it."}, "notes": ["The force constants are from frozen waves at 6 distinct wavevectors, on a superlattice that is at least 8 Å across.", "The electrons are smeared by 0.15 eV, which weakens any anomaly that comes from the Fermi surface.", "The zone's boundary is listed only where a wave doubles the cell.", "The k-points can move a metal's low modes far: in our tests a denser mesh raised one by half in one metal, and made a large imaginary one real in another.", "The spectrum is that of this magnetic state, and weak moments that the real metal lacks could hide an instability.", "The dispersion's lines are in the reciprocal axes of the conventional cell, and run from Γ up to the wave that doubles the primitive cell. A point with * is interpolated, which is least sure for the lowest branches, and can make a real mode imaginary. On a superlattice under 10 Å across, a low mode with * can be off by half or more, as one was in our test of HfVGe.", "A negative frequency is an imaginary one.", "The remaining notes are on the crystal's structure and ground state.", "Without a U, r²SCAN can turn an insulating oxide or halide with moments into a metal.", "r²SCAN can give a metal moments that are too large, or that the real one lacks, and can choose the wrong order."], "caution": "Some of these results are doubtful; see the notes after them.", "structure": {"cell": {"a": 4.224, "c": 8.388}, "sites": [["Cu", "1a", 0, 0, 0], ["Mg", "1b", 0, 0, 0.5], ["Mg", "1d", 0.5, 0.5, 0.5], ["Mg", "4i", 0, 0.5, 0.2475], ["Zn", "1c", 0.5, 0.5, 0], ["O", "2e", 0, 0.5, 0.5], ["O", "2f", 0, 0.5, 0], ["O", "2g", 0, 0, 0.2497], ["O", "2h", 0.5, 0.5, 0.2523]], "relaxed_in": "r²SCAN", "starting_structure": "a calculated one from the Alexandria database"}, "values": {"has_imaginary_modes": true, "most_imaginary_frequency_cm-1": -546, "most_imaginary_at": "A", "highest_frequency_cm-1": 638, "optical_frequencies_at_gamma_cm-1": [156, 156, 182, 185, 185, 206, 206, 247, 266, 266, 273, 319, 319, 320, 325, 341, 358, 358, 369, 369, 380, 398, 398, 403, 403, 406, 406, 409, 419, 419, 432, 433, 434, 434, 439, 471, 473, 473, 486, 486, 535, 535, 536, 582, 617], "frequencies_at_zone_boundary_cm-1": {"A": [-546, 155, 155, 168, 182, 221, 221, 236, 256, 259, 261, 262, 262, 266, 268, 268, 281, 290, 314, 351, 351, 353, 353, 359, 366, 369, 369, 382, 383, 394, 394, 395, 415, 427, 427, 432, 450, 466, 466, 489, 490, 551, 551, 582, 585, 585, 585, 589], "M": [-546, 155, 155, 169, 183, 220, 220, 229, 252, 259, 262, 262, 266, 266, 288, 292, 299, 299, 303, 318, 328, 328, 348, 348, 356, 356, 359, 366, 366, 366, 383, 410, 418, 438, 465, 465, 465, 475, 475, 501, 517, 561, 561, 567, 567, 570, 578, 586], "R": [-123, 147, 158, 165, 169, 184, 191, 236, 245, 250, 254, 258, 264, 311, 312, 331, 336, 337, 340, 355, 357, 365, 366, 370, 376, 385, 391, 391, 392, 396, 398, 402, 414, 418, 419, 421, 422, 460, 466, 476, 482, 508, 518, 530, 549, 578, 610, 615], "X": [-120, 141, 155, 156, 165, 187, 199, 234, 238, 254, 258, 283, 287, 311, 314, 315, 317, 319, 320, 345, 346, 354, 355, 370, 376, 388, 390, 390, 393, 395, 397, 425, 432, 434, 434, 437, 444, 445, 462, 481, 488, 491, 503, 552, 562, 566, 600, 606], "Z": [94, 94, 112, 112, 142, 169, 183, 183, 188, 216, 216, 267, 267, 294, 317, 319, 319, 319, 322, 359, 359, 369, 369, 378, 390, 390, 404, 404, 408, 416, 416, 427, 427, 429, 429, 434, 436, 451, 451, 473, 506, 506, 512, 526, 530, 530, 571, 638]}, "dispersion_cm-1": {"(ζ, 0, 0)": {"ζ = 0": [0, 0, 0, 156, 156, 182, 185, 185, 206, 206, 247, 266, 266, 273, 319, 319, 320, 325, 341, 358, 358, 369, 369, 380, 398, 398, 403, 403, 406, 406, 409, 419, 419, 432, 433, 434, 434, 439, 471, 473, 473, 486, 486, 535, 535, 536, 582, 617], "ζ = 1/4*": [96, 101, 112, 171, 176, 181, 193, 197, 204, 246, 270, 270, 287, 290, 299, 302, 304, 307, 343, 354, 356, 367, 372, 376, 388, 391, 398, 405, 405, 409, 413, 413, 417, 420, 436, 440, 448, 451, 461, 467, 474, 501, 521, 524, 528, 571, 574, 597], "ζ = 1/2": [-120, 141, 155, 156, 165, 187, 199, 234, 238, 254, 258, 283, 287, 311, 314, 315, 317, 319, 320, 345, 346, 354, 355, 370, 376, 388, 390, 390, 393, 395, 397, 425, 432, 434, 434, 437, 444, 445, 462, 481, 488, 491, 503, 552, 562, 566, 600, 606]}, "(ζ, ζ, 0)": {"ζ = 0": [0, 0, 0, 156, 156, 182, 185, 185, 206, 206, 247, 266, 266, 273, 319, 319, 320, 325, 341, 358, 358, 369, 369, 380, 398, 398, 403, 403, 406, 406, 409, 419, 419, 432, 433, 434, 434, 439, 471, 473, 473, 486, 486, 535, 535, 536, 582, 617], "ζ = 1/4*": [-248, 139, 141, 166, 175, 176, 178, 219, 221, 223, 255, 257, 285, 287, 293, 297, 309, 315, 328, 333, 339, 365, 379, 388, 395, 395, 396, 404, 406, 407, 409, 416, 424, 426, 426, 440, 446, 447, 460, 464, 484, 516, 526, 544, 550, 569, 574, 592], "ζ = 1/2": [-546, 155, 155, 169, 183, 220, 220, 229, 252, 259, 262, 262, 266, 266, 288, 292, 299, 299, 303, 318, 328, 328, 348, 348, 356, 356, 359, 366, 366, 366, 383, 410, 418, 438, 465, 465, 465, 475, 475, 501, 517, 561, 561, 567, 567, 570, 578, 586]}, "(0, 0, ζ)": {"ζ = 0": [0, 0, 0, 156, 156, 182, 185, 185, 206, 206, 247, 266, 266, 273, 319, 319, 320, 325, 341, 358, 358, 369, 369, 380, 398, 398, 403, 403, 406, 406, 409, 419, 419, 432, 433, 434, 434, 439, 471, 473, 473, 486, 486, 535, 535, 536, 582, 617], "ζ = 1/4*": [54, 54, 79, 141, 141, 183, 183, 185, 212, 212, 221, 267, 267, 281, 319, 319, 319, 324, 331, 358, 358, 369, 369, 387, 393, 393, 401, 404, 404, 412, 412, 422, 422, 432, 432, 433, 438, 460, 460, 471, 472, 498, 498, 533, 533, 533, 572, 632], "ζ = 1/2": [94, 94, 112, 112, 142, 169, 183, 183, 188, 216, 216, 267, 267, 294, 317, 319, 319, 319, 322, 359, 359, 369, 369, 378, 390, 390, 404, 404, 408, 416, 416, 427, 427, 429, 429, 434, 436, 451, 451, 473, 506, 506, 512, 526, 530, 530, 571, 638]}}, "density_of_states": {"bin_width_cm-1": 40, "percent_of_modes": [0, 1, 1, 4, 7, 5, 9, 8, 8, 14, 18, 8, 3, 6, 5, 1], "percent_imaginary": 1.5}, "mean_frequency_cm-1": null, "zero_point_energy_meV_per_atom": null, "vibrational_entropy_J_per_K_mol_atoms": null, "isochoric_heat_capacity_J_per_K_mol_atoms": null}, "ground_state": {"method": "r²SCAN", "program": "our DFT code", "energy_above_hull_meV_per_atom": 36, "magnetic_order": "ferromagnetic", "kind_of_order_is_decided_in_this_method": false}, "notes_on_the_results": {"notes": ["The imaginary modes weren't calculated again with more k-points, although too few can make one where the bands are steep.", "There are imaginary modes at 4 of the 6 wavevectors that were calculated. The lowest calculated mode is 546i cm⁻¹ at A. It has 100% of its kinetic energy on O, and moves the atoms mostly perpendicular to c. O moves furthest. So in r²SCAN the crystal would distort at 0 K, but that functional can invent such a mode in a magnetic metal. In our test it gave a stable ferromagnet (hcp Co) a mode of about 250i cm⁻¹ in two codes, where PBEsol has a real one at 266 cm⁻¹.", "The sums over the modes don't count as values, since they need every mode to be real. With every imaginary mode, which is 1.5% of all, taken as a real one of the same size, the sums over the zone give a mean frequency of 363 cm⁻¹, a zero-point energy of 67.5 meV per atom, and at 298 K an entropy of 16.0 and a heat capacity of 19.2 J/(K·mol of atoms).", "It's calculated as a metal, without LO–TO splitting, so if the real crystal has a gap, the top of each band of modes may be too low.", "The forces are those of its calculated ferromagnetic order at 0 K.", "The remaining notes are on the crystal's structure and ground state.", "Another structure of this formula, one from the Materials Project in space group P4/mmm too but with its atoms arranged differently, lies 5 meV per atom below the crystal.", "The magnetic order is undecided, since the lowest states are too close to rank with confidence.", "The Cu ions lie on a symmetry axis and, by a rough count from the net moment, may have their d level partly filled, and no run started from a Jahn–Teller distortion that alternates from ion to ion. So r²SCAN could have missed a gap that needs such a distortion, or an order of the orbitals or charges.", "The ground state's Fermi level lies about 1.1 eV below a gap of about 1.4 eV, with 1 hole between them for every 16 atoms."]}, "run_times": {"this_property": ["Our DFT code, r²SCAN single point, 49 runs (spin-polarised): from 25 s (16 atoms, 512 k-points) to 3.8 min (32 atoms, 256 k-points) on 16 vCPUs, summing to 89 min.", "phonopy, phonon spectrum and thermal properties from given force constants (16 atoms): 2 s on 4 vCPUs (AMD EPYC).", "phonopy, phonon density of states from given force constants (16 atoms): 2 s on 4 vCPUs (AMD EPYC).", "phonopy, phonon dispersion from given force constants (16 atoms): 2 s on 4 vCPUs (AMD EPYC).", "Together these used 24 vCPU-hours."]}}